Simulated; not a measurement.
{"material": "TiN(001) on V-ended V₃Si(111) (A15 structure)", "family": "metal films on silicides and a germanide", "design": {"metal": "TiN(001)", "substrate": "V3Si(111):V"}, "interface": "TiN(001) on V-ended V₃Si(111) (A15 structure)", "metal_structure": "rock salt", "model": "A clean film on a clean face, at 0 K. It is strained to a common cell with at least six of its atoms to a layer, and never to a smaller one or a multiple of that, even where the two lattices match, so it usually meets the face at many different sites. The work of adhesion is the work to part them, or twice the metal's surface energy if that is less. The contact angle follows from it by the Young–Dupré equation.", "method": "r²SCAN+rVV10 with PAW at 450 eV, in the DFT code. The learned potential PET-MAD searched for the face's reconstruction and the film's placing, and DFT relaxed the lowest that it found, with the ceramic's lower half held and the film's outer layers rigid. There is no dipole correction. Each material's crystal and surface energy, and an insulator's band edges, were calculated once beforehand, and aren't among this design's timed runs.", "check_against_measurements": {"summary": "No measurement of wetting was found for these crystals, so the values are unchecked. On insulating oxides and halides, the same method's changes were 0.73 J/m² off, against 0.84 for predicting none.", "properties": {}}, "warnings": ["This face's ending names its highest atoms, or an ionic crystal's highest cation, which needn't make up its whole outer plane.", "The film is perfectly ordered, and none of its elements is let gather at a face. Its contact angle is only formal."], "work_of_adhesion_J_per_m2": 2.89, "work_to_part_J_per_m2": 2.89, "work_to_part_before_sides_relax_J_per_m2": 4.59, "work_to_part_by_PET_MAD_J_per_m2": 2.27, "given_back_as_sides_relax_J_per_m2": {"film": 0.56, "ceramic": 1.14}, "contact_angle_degrees": 52, "metal_surface_energy_J_per_m2": 1.78, "ceramic_surface_energy_mean_of_both_faces_J_per_m2": 2.97, "first_layer_above_highest_ceramic_atom_angstrom": 1.81, "first_layer_to_nearest_ceramic_atom": {"N–V": {"least_angstrom": 1.93, "mean_angstrom": 2.16, "film_atoms": 13, "film_atoms_near_the_least": 11, "near_means_within_angstrom": 0.35}, "N–Si": {"least_angstrom": 2.72, "mean_angstrom": 3.55, "film_atoms": 13, "film_atoms_near_the_least": 1, "near_means_within_angstrom": 0.35}, "Ti–V": {"least_angstrom": 2.43, "mean_angstrom": 2.63, "film_atoms": 13, "film_atoms_near_the_least": 12, "near_means_within_angstrom": 0.35}, "Ti–Si": {"least_angstrom": 2.76, "mean_angstrom": 3.54, "film_atoms": 13, "film_atoms_near_the_least": 3, "near_means_within_angstrom": 0.35}}, "in_the_top_angstrom_of_a_cell_of_the_bare_face": "3 V and 1 Si", "area_angstrom2": 113.2, "film_principal_strains": [0.0466, -0.0675], "angle_as_laid_between_film_shortest_in_plane_bond_and_face_shortest_repeat_degrees": 5.8, "k_mesh": [4, 2, 1], "crystals": ["V₃Si is indexed in Pm-3n, with a = 4.668 Å, as DFT relaxed it. It started from the Crystallography Open Database's entry 2300555, which PET-MAD relaxed first."], "structure_relaxed_by_PET_MAD": {"cell_angstrom": [[6.602, 0.0, 0.0], [3.301, 17.153, 0.0], [0.0, 0.0, 29.184]], "elements": ["V", "V", "V", "V", "V", "V", "V", "V", "V", "Si", "Si", "Si", "V", "V", "V", "V", "V", "V", "V", "V", "V", "Si", "Si", "Si", "V", "V", "V", "V", "V", "V", "V", "V", "V", "Si", "Si", "Si", "V", "V", "V", "V", "V", "V", "V", "V", "V", "Si", "Si", "Si", "V", "V", "V", "V", "V", "V", "V", "V", "V", "Si", "Si", "Si", "V", "V", "V", "V", "V", "V", "V", "V", "V", "Si", "Si", "Si", "V", "V", "V", "V", "V", "V", "V", "V", "V", "Si", "Si", "Si", "V", "V", "V", "V", "V", "V", "V", "V", "V", "Si", "Si", "Si", "Ti", "Ti", "Ti", "Ti", "Ti", "Ti", "Ti", "Ti", "Ti", "Ti", "Ti", "Ti", "Ti", "N", "N", "N", "N", "N", "N", "N", "N", "N", "N", "N", "N", "N", "Ti", "Ti", "Ti", "Ti", "Ti", "Ti", "Ti", "Ti", "Ti", "Ti", "Ti", "Ti", "Ti", "N", "N", "N", "N", "N", "N", "N", "N", "N", "N", "N", "N", "N", "Ti", "Ti", "Ti", "Ti", "Ti", "Ti", "Ti", "Ti", "Ti", "Ti", "Ti", "Ti", "Ti", "N", "N", "N", "N", "N", "N", "N", "N", "N", "N", "N", "N", "N", "Ti", "Ti", "Ti", "Ti", "Ti", "Ti", "Ti", "Ti", "Ti", "Ti", "Ti", "Ti", "Ti", "N", "N", "N", "N", "N", "N", "N", "N", "N", "N", "N", "N", "N"], "positions_angstrom": [[7.193, 13.546, 15.33], [0.972, 2.302, 15.514], [2.966, 7.78, 15.341], [5.666, 15.629, 15.444], [4.806, 3.347, 15.32], [8.233, 10.161, 15.397], [8.09, 16.434, 15.216], [7.38, 5.023, 15.438], [4.175, 11.536, 15.362], [3.724, 17.121, 14.635], [3.249, 5.405, 14.853], [6.431, 11.406, 14.47], [9.679, 14.539, 15.22], [2.458, 3.183, 14.099], [5.327, 9.203, 15.041], [5.011, 13.504, 14.034], [5.18, 1.859, 14.031], [1.135, 7.976, 14.142], [2.407, 12.04, 14.052], [2.811, 0.459, 14.036], [5.636, 6.128, 14.321], [6.743, 15.239, 13.295], [6.648, 3.816, 13.414], [3.181, 9.584, 13.466], [4.189, 15.658, 12.766], [4.136, 4.274, 12.736], [7.268, 9.972, 12.705], [5.095, 0.024, 12.732], [1.632, 5.811, 12.868], [4.831, 11.443, 12.659], [7.427, 12.842, 12.642], [0.981, 1.429, 12.69], [4.076, 7.114, 12.894], [3.313, 13.35, 12.022], [3.379, 1.912, 12.016], [6.513, 7.58, 12.029], [5.806, 16.684, 11.388], [5.764, 5.233, 11.429], [2.419, 10.952, 11.381], [8.296, 15.257, 11.316], [1.672, 3.842, 11.414], [4.861, 9.508, 11.444], [5.783, 13.81, 11.36], [5.846, 2.393, 11.382], [2.412, 8.098, 11.458], [0.042, 0.001, 10.702], [3.287, 5.739, 10.756], [6.562, 11.408, 10.683], [4.126, 11.912, 10.025], [4.126, 0.476, 10.025], [7.427, 6.194, 10.025], [8.253, 13.341, 10.025], [1.65, 1.906, 10.025], [4.952, 7.624, 10.025], [4.126, 14.771, 10.025], [4.126, 3.335, 10.025], [7.427, 9.053, 10.025], [6.602, 15.247, 9.377], [6.602, 3.812, 9.377], [3.301, 9.53, 9.377], [5.755, 12.909, 8.697], [5.755, 1.474, 8.697], [2.454, 7.191, 8.697], [5.001, 17.15, 8.696], [5.001, 5.715, 8.696], [8.302, 11.433, 8.696], [9.051, 15.682, 8.696], [2.449, 4.247, 8.696], [5.75, 9.965, 8.696], [3.301, 13.341, 8.047], [3.301, 1.906, 8.047], [6.602, 7.624, 8.047], [7.509, 13.819, 7.311], [0.906, 2.384, 7.311], [4.208, 8.101, 7.311], [4.912, 15.176, 7.311], [4.912, 3.741, 7.311], [8.213, 9.459, 7.311], [7.386, 16.746, 7.31], [7.386, 5.311, 7.31], [4.085, 11.029, 7.31], [6.602, 0.0, 6.842], [3.301, 5.718, 6.842], [6.602, 11.436, 6.842], [9.188, 14.87, 6.089], [2.586, 3.434, 6.089], [5.887, 9.152, 6.089], [4.981, 13.197, 6.089], [4.981, 1.762, 6.089], [1.68, 7.479, 6.089], [2.335, 11.959, 6.088], [2.335, 0.524, 6.088], [5.636, 6.241, 6.088], [6.601, 15.247, 5.5], [6.601, 3.812, 5.5], [3.3, 9.529, 5.5], [10.039, 9.801, 17.369], [7.204, 8.428, 17.17], [11.126, 7.182, 17.281], [11.646, 13.773, 17.292], [8.927, 12.461, 17.274], [12.797, 11.128, 17.182], [10.526, 16.429, 17.287], [7.802, 15.122, 17.39], [12.538, 20.599, 17.282], [9.451, 18.908, 17.407], [13.307, 17.852, 17.112], [11.687, 23.15, 17.479], [15.346, 21.777, 17.417], [9.194, 7.858, 17.321], [6.404, 6.454, 17.156], [13.506, 22.429, 17.509], [10.854, 11.79, 17.315], [8.096, 10.453, 17.335], [11.952, 9.146, 17.2], [9.735, 14.44, 17.29], [13.604, 13.137, 17.287], [11.445, 18.517, 17.313], [8.576, 17.056, 17.257], [12.455, 15.8, 17.379], [10.624, 21.05, 17.188], [14.34, 19.803, 17.258], [11.905, 9.184, 19.412], [9.108, 7.892, 19.434], [6.31, 6.542, 19.445], [13.606, 13.131, 19.417], [10.839, 11.819, 19.412], [8.048, 10.489, 19.408], [12.539, 15.797, 19.426], [9.784, 14.453, 19.432], [14.342, 19.73, 19.461], [11.547, 18.444, 19.384], [8.713, 17.073, 19.437], [13.426, 22.394, 19.53], [10.6, 21.056, 19.434], [9.983, 9.846, 19.443], [7.191, 8.516, 19.388], [11.023, 7.225, 19.428], [11.695, 13.796, 19.416], [8.922, 12.473, 19.411], [12.755, 11.156, 19.388], [10.641, 16.445, 19.425], [7.86, 15.114, 19.456], [12.483, 20.417, 19.415], [9.642, 19.073, 19.447], [13.43, 17.773, 19.384], [11.514, 23.049, 19.493], [15.314, 21.707, 19.471], [9.943, 9.846, 21.571], [7.15, 8.526, 21.571], [10.959, 7.207, 21.571], [11.721, 13.804, 21.571], [8.927, 12.485, 21.571], [12.736, 11.165, 21.571], [10.705, 16.443, 21.571], [7.912, 15.124, 21.571], [12.482, 20.401, 21.571], [9.689, 19.082, 21.571], [13.498, 17.762, 21.571], [11.467, 23.04, 21.571], [15.276, 21.721, 21.571], [9.054, 7.867, 21.571], [6.261, 6.547, 21.571], [13.371, 22.381, 21.571], [10.832, 11.825, 21.571], [8.039, 10.506, 21.571], [11.848, 9.186, 21.571], [9.816, 14.464, 21.571], [13.625, 13.144, 21.571], [11.594, 18.422, 21.571], [8.8, 17.103, 21.571], [12.609, 15.783, 21.571], [10.578, 21.061, 21.571], [14.387, 19.742, 21.571], [11.848, 9.186, 23.684], [9.054, 7.867, 23.684], [6.261, 6.547, 23.684], [13.625, 13.144, 23.684], [10.832, 11.825, 23.684], [8.039, 10.506, 23.684], [12.609, 15.783, 23.684], [9.816, 14.464, 23.684], [14.387, 19.742, 23.684], [11.594, 18.422, 23.684], [8.8, 17.103, 23.684], [13.371, 22.381, 23.684], [10.578, 21.061, 23.684], [9.943, 9.846, 23.684], [7.15, 8.526, 23.684], [10.959, 7.207, 23.684], [11.721, 13.804, 23.684], [8.927, 12.485, 23.684], [12.736, 11.165, 23.684], [10.705, 16.443, 23.684], [7.912, 15.124, 23.684], [12.482, 20.401, 23.684], [9.689, 19.082, 23.684], [13.498, 17.762, 23.684], [11.467, 23.04, 23.684], [15.276, 21.721, 23.684]]}, "structure_relaxed_by_DFT": {"cell_angstrom": [[6.602, 0.0, 0.0], [3.301, 17.153, 0.0], [0.0, 0.0, 29.184]], "elements": ["V", "V", "V", "V", "V", "V", "V", "V", "V", "Si", "Si", "Si", "V", "V", "V", "V", "V", "V", "V", "V", "V", "Si", "Si", "Si", "V", "V", "V", "V", "V", "V", "V", "V", "V", "Si", "Si", "Si", "V", "V", "V", "V", "V", "V", "V", "V", "V", "Si", "Si", "Si", "V", "V", "V", "V", "V", "V", "V", "V", "V", "Si", "Si", "Si", "V", "V", "V", "V", "V", "V", "V", "V", "V", "Si", "Si", "Si", "V", "V", "V", "V", "V", "V", "V", "V", "V", "Si", "Si", "Si", "V", "V", "V", "V", "V", "V", "V", "V", "V", "Si", "Si", "Si", "Ti", "Ti", "Ti", "Ti", "Ti", "Ti", "Ti", "Ti", "Ti", "Ti", "Ti", "Ti", "Ti", "N", "N", "N", "N", "N", "N", "N", "N", "N", "N", "N", "N", "N", "Ti", "Ti", "Ti", "Ti", "Ti", "Ti", "Ti", "Ti", "Ti", "Ti", "Ti", "Ti", "Ti", "N", "N", "N", "N", "N", "N", "N", "N", "N", "N", "N", "N", "N", "Ti", "Ti", "Ti", "Ti", "Ti", "Ti", "Ti", "Ti", "Ti", "Ti", "Ti", "Ti", "Ti", "N", "N", "N", "N", "N", "N", "N", "N", "N", "N", "N", "N", "N", "Ti", "Ti", "Ti", "Ti", "Ti", "Ti", "Ti", "Ti", "Ti", "Ti", "Ti", "Ti", "Ti", "N", "N", "N", "N", "N", "N", "N", "N", "N", "N", "N", "N", "N"], "positions_angstrom": [[7.153, 13.533, 15.339], [0.928, 2.333, 15.473], [2.94, 7.776, 15.337], [5.67, 15.614, 15.448], [4.795, 3.331, 15.316], [8.243, 10.17, 15.398], [8.117, 16.484, 15.262], [7.417, 5.024, 15.388], [4.138, 11.52, 15.352], [3.739, 17.134, 14.603], [3.27, 5.427, 14.804], [6.421, 11.371, 14.444], [9.634, 14.546, 15.257], [2.47, 3.199, 14.083], [5.249, 9.235, 15.124], [5.0, 13.508, 14.034], [5.172, 1.851, 13.943], [1.069, 8.003, 14.153], [2.374, 12.043, 14.0], [2.803, 0.468, 14.029], [5.636, 6.098, 14.277], [6.742, 15.25, 13.288], [6.643, 3.812, 13.374], [3.165, 9.579, 13.439], [4.19, 15.661, 12.736], [4.153, 4.273, 12.722], [7.281, 9.94, 12.665], [5.076, 0.041, 12.696], [1.605, 5.805, 12.856], [4.837, 11.451, 12.638], [7.434, 12.858, 12.644], [0.972, 1.458, 12.673], [4.092, 7.13, 12.845], [3.319, 13.351, 11.99], [3.359, 1.918, 11.994], [6.526, 7.562, 11.984], [5.8, 16.692, 11.399], [5.758, 5.23, 11.408], [2.424, 10.972, 11.378], [8.312, 15.268, 11.325], [1.675, 3.833, 11.399], [4.886, 9.521, 11.418], [5.776, 13.797, 11.387], [5.816, 2.373, 11.381], [2.41, 8.083, 11.446], [0.048, 0.01, 10.68], [3.288, 5.729, 10.741], [6.563, 11.411, 10.677], [4.126, 11.912, 10.025], [4.126, 0.476, 10.025], [7.427, 6.194, 10.025], [8.253, 13.341, 10.025], [1.65, 1.906, 10.025], [4.952, 7.624, 10.025], [4.126, 14.771, 10.025], [4.126, 3.335, 10.025], [7.427, 9.053, 10.025], [6.602, 15.247, 9.377], [6.602, 3.812, 9.377], [3.301, 9.53, 9.377], [5.755, 12.909, 8.697], [5.755, 1.474, 8.697], [2.454, 7.191, 8.697], [5.001, 17.15, 8.696], [5.001, 5.715, 8.696], [8.302, 11.433, 8.696], [9.051, 15.682, 8.696], [2.449, 4.247, 8.696], [5.75, 9.965, 8.696], [3.301, 13.341, 8.047], [3.301, 1.906, 8.047], [6.602, 7.624, 8.047], [7.509, 13.819, 7.311], [0.906, 2.384, 7.311], [4.208, 8.101, 7.311], [4.912, 15.176, 7.311], [4.912, 3.741, 7.311], [8.213, 9.459, 7.311], [7.386, 16.746, 7.31], [7.386, 5.311, 7.31], [4.085, 11.029, 7.31], [6.602, 0.0, 6.842], [3.301, 5.718, 6.842], [6.602, 11.436, 6.842], [9.188, 14.87, 6.089], [2.586, 3.434, 6.089], [5.887, 9.152, 6.089], [4.981, 13.197, 6.089], [4.981, 1.762, 6.089], [1.68, 7.479, 6.089], [2.335, 11.959, 6.088], [2.335, 0.524, 6.088], [5.636, 6.241, 6.088], [6.601, 15.247, 5.5], [6.601, 3.812, 5.5], [3.3, 9.529, 5.5], [10.014, 9.784, 17.355], [7.186, 8.409, 17.184], [11.096, 7.164, 17.29], [11.632, 13.772, 17.261], [8.905, 12.458, 17.242], [12.775, 11.141, 17.189], [10.508, 16.427, 17.264], [7.788, 15.13, 17.389], [12.546, 20.627, 17.269], [9.434, 18.886, 17.362], [13.297, 17.872, 17.097], [11.665, 23.146, 17.437], [15.348, 21.78, 17.367], [9.176, 7.861, 17.312], [6.388, 6.465, 17.143], [13.49, 22.432, 17.504], [10.828, 11.785, 17.302], [8.071, 10.448, 17.329], [11.93, 9.144, 17.199], [9.712, 14.427, 17.284], [13.585, 13.142, 17.285], [11.44, 18.527, 17.286], [8.55, 17.047, 17.253], [12.436, 15.798, 17.363], [10.621, 21.068, 17.175], [14.326, 19.799, 17.243], [11.894, 9.189, 19.365], [9.098, 7.893, 19.396], [6.301, 6.545, 19.434], [13.587, 13.121, 19.382], [10.818, 11.811, 19.383], [8.034, 10.491, 19.373], [12.521, 15.808, 19.383], [9.771, 14.444, 19.388], [14.334, 19.717, 19.406], [11.533, 18.451, 19.348], [8.696, 17.063, 19.403], [13.41, 22.388, 19.494], [10.591, 21.064, 19.379], [9.963, 9.84, 19.426], [7.179, 8.518, 19.377], [11.005, 7.218, 19.417], [11.677, 13.796, 19.394], [8.903, 12.471, 19.388], [12.735, 11.154, 19.374], [10.618, 16.437, 19.398], [7.839, 15.107, 19.444], [12.474, 20.416, 19.398], [9.63, 19.07, 19.417], [13.415, 17.77, 19.364], [11.497, 23.047, 19.463], [15.296, 21.703, 19.444], [9.928, 9.843, 21.545], [7.135, 8.524, 21.545], [10.944, 7.204, 21.545], [11.705, 13.801, 21.545], [8.912, 12.482, 21.545], [12.721, 11.162, 21.545], [10.69, 16.44, 21.545], [7.896, 15.121, 21.545], [12.467, 20.399, 21.545], [9.674, 19.079, 21.545], [13.483, 17.76, 21.545], [11.451, 23.038, 21.545], [15.26, 21.718, 21.545], [9.039, 7.864, 21.545], [6.246, 6.544, 21.545], [13.356, 22.378, 21.545], [10.817, 11.822, 21.545], [8.023, 10.503, 21.545], [11.832, 9.183, 21.545], [9.801, 14.461, 21.545], [13.61, 13.142, 21.545], [11.578, 18.42, 21.545], [8.785, 17.1, 21.545], [12.594, 15.781, 21.545], [10.563, 21.058, 21.545], [14.372, 19.739, 21.545], [11.832, 9.183, 23.658], [9.039, 7.864, 23.658], [6.246, 6.544, 23.658], [13.61, 13.142, 23.658], [10.817, 11.822, 23.658], [8.023, 10.503, 23.658], [12.594, 15.781, 23.658], [9.801, 14.461, 23.658], [14.372, 19.739, 23.658], [11.578, 18.42, 23.658], [8.785, 17.1, 23.658], [13.356, 22.378, 23.658], [10.563, 21.058, 23.658], [9.928, 9.843, 23.658], [7.135, 8.524, 23.658], [10.944, 7.204, 23.658], [11.705, 13.801, 23.658], [8.912, 12.482, 23.658], [12.721, 11.162, 23.658], [10.69, 16.44, 23.658], [7.896, 15.121, 23.658], [12.467, 20.399, 23.658], [9.674, 19.079, 23.658], [13.483, 17.76, 23.658], [11.451, 23.038, 23.658], [15.26, 21.718, 23.658]]}, "run_times": ["search of a film's placings with PET-MAD (200 atoms): 186 s on 16 vCPUs (AMD EPYC).", "r²SCAN+rVV10 relaxation of a slab, 5 runs (96 to 200 atoms): 51 to 4,277 s each on 16 vCPUs (AMD EPYC, Intel Xeon)."]}